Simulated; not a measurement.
{"formula": "In2Se3", "space_group": "Imm2", "property": "point defect", "of": {"defect": "Zr on In's site"}, "method": {"name": "HSE06 supercell at one k-point, with the atoms held where r²SCAN+rVV10 left them after a search in PBEsol, and corrected for its size", "program": "VASP 6.6.1, with our DFT code for the band gap and the permittivities, and pydefect 0.10.1 for the correction"}, "notes": ["Charges from +1 to −1 were calculated, in a supercell of 50 atoms whose images lie 12.3 Å apart. There, at one mean-value k-point, away from Γ, VASP relaxed 13 defect structures with PBEsol, and then, with r²SCAN+rVV10, the best at each charge that the defect held. A relaxation stops, often at its first step in the second functional, once it is predicted to gain under 4 meV more in the first or 8 meV in the second, and that gain is counted. One that runs out of steps may have up to 50 meV left. The size correction (after Kumagai and Oba) uses a static permittivity of 9.5 to 16.2 by axis.", "VASP then ran HSE06 on four of the defect's structures and on the perfect cell, with the atoms held. Those are the states that were stable in r²SCAN or might become so, with any other spin that lay lowest in PBEsol but that neither of the two could hold, and the hybrid hasn't tested any other charge. The valence-band top is the perfect cell's highest level, moved by r²SCAN's step from its k-point to the true top, and the gap of 1.1 eV is HSE06's by our DFT code.", "Where Zr has a partly filled d or f shell, its levels are less sure, since its structures and spins come from semilocal functionals, and a hybrid too can misplace such a shell.", "Only the nearest neighbours are listed, so longer bonds may be left out.", "A shallow level's depth isn't the hybrid's own, since the model takes its mass and permittivity from the study in r²SCAN."], "caution": "The crystal's structure or ground state is in some doubt; see the notes after the results.", "values": {"host_band_gap_eV": 1.13, "stable_charges": [1, 0], "transition_levels": [{"charges": "+1/0", "above_valence_band_eV": 1.12, "below_conduction_band_eV": 0.01, "kind": "shallow donor"}]}, "structure": {"cell": {"a": 4.084, "b": 12.31, "c": 5.777}, "sites": [["In", "4d", 0, 0.1584, 0], ["Se", "2a", 0, 0, 0.2767], ["Se", "4d", 0, 0.3473, 0.2102]], "relaxed_in": "r²SCAN+rVV10", "starting_structure": "a guess, made by putting other elements into another crystal's structure, and relaxing or resizing it with learned potentials"}, "ground_state": {"method": "r²SCAN+rVV10", "program": "our DFT code", "energy_above_hull_meV_per_atom": 14, "magnetic_order": "none"}, "notes_on_the_results": {"notes": ["As the Fermi level rises through the gap, the defect's charge goes from +1 to 0. (+1/0) is shallow: no deeper state of its electron was found, and a hydrogen-like model with a calculated band mass of 0.15 free-electron masses binds it by roughly 0.015 eV. No negative state was found to be stable in the gap (though the crossing (+1/−1) lies only 0.26 eV inside the conduction band).", "Counting from the valence-band top, the study from r²SCAN+rVV10's energies, in the same gap, has (+1/0) shallow, about 0.015 eV from the conduction-band bottom by a hydrogen-like model.", "At a charge of +1, it has 4 Se at 2.48 to 2.60 Å, where In had 4 Se at 2.52 to 2.64 Å.", "The remaining notes are on the crystal's structure and ground state.", "The crystal lies 14 meV per atom above another structure of this formula, one built by analogy with a form of In₂S₃, in space group I4_1/amd.", "Another structure of this formula, a measured one (COD 2106380) in space group P6_1, lies 10 meV per atom below the crystal.", "At its size, the gap in r²SCAN+rVV10 is typically 20 to 40% too narrow, by our tests, and can be under half the real one."], "on_the_method": {"known_error": "Twenty donors' levels were 0.13 eV from measured ones on average, but the eight deeper than 0.1 eV were 0.3 off and the worst 1.2."}}, "run_times": {"this_property": ["Our DFT code, r²SCAN single point, 2 runs (5 atoms): 4 s (64 k-points) and 12 s (243 k-points) on 4 vCPUs.", "Our DFT code, r²SCAN single point with band energies, 2 runs (5 atoms, 144 k-points): 8 s (bands at 8 k-points) and 21 s (bands at 163 k-points) on 4 vCPUs.", "Our DFT code, HSE06 single point with band energies (5 atoms, 135 k-points, bands at 1 k-point): 65 s on 16 vCPUs (Intel Xeon).", "Our DFT code, r²SCAN single point with band energies (5 atoms, 135 k-points, bands at 4 k-points): 9 s on 4 vCPUs (Intel Xeon).", "Our DFT code, r²SCAN DFPT Γ-point phonons, permittivity and Born charges with their ground state (5 atoms, 243 k-points, further k-points of its own for the field's response): 67 s on 16 vCPUs (Intel Xeon).", "pydefect, finite-size charge corrections, 22 runs: 2 to 4 s each on 4 vCPUs, summing to 53 s.", "Its runs, timed or not, include those on the perfect crystal, and the semilocal search for the defect's structures."]}}